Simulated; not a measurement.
{"formula": "VPt12Ga3", "space_group": "P4/mmm", "property": "altermagnetism and spin splitting", "method": {"name": "r²SCAN", "program": "dft", "known_error": "Its classing of a given order agreed with a second analysis for all 137 antiferromagnets in our tests, so it is as sure as the calculated order and structure."}, "notes": ["In the calculated order, spins are parallel out to 14.08 Å, and opposed in 1/3 of the V–V pairs at 15.62 Å and in half at 16.10 Å. The real crystal's pattern can be another.", "The values leave out spin–orbit coupling.", "The remaining notes are on the crystal's structure and ground state.", "r²SCAN can give a metal moments that are too large, or that the real one lacks, and can choose the wrong order."], "caution": "The crystal's structure or ground state is in some doubt; see the notes after the results.", "structure": {"cell": {"a": 3.906, "c": 15.613}, "sites": [["V", "1a", 0, 0, 0], ["Pt", "1c", 0.5, 0.5, 0], ["Pt", "1d", 0.5, 0.5, 0.5], ["Pt", "2h", 0.5, 0.5, 0.2481], ["Pt", "4i", 0, 0.5, 0.122], ["Pt", "4i", 0, 0.5, 0.3746], ["Ga", "1b", 0, 0, 0.5], ["Ga", "2g", 0, 0, 0.2536]], "relaxed_in": "r²SCAN", "starting_structure": "a calculated one from the Alexandria database"}, "values": {"is_altermagnet": false, "largest_spin_moment_within_a_sphere_μB": 1.29}, "ground_state": {"method": "r²SCAN", "program": "dft", "energy_above_hull_meV_per_atom": 4, "magnetic_order": "antiferromagnetic", "kind_of_order_is_decided_in_this_method": false}, "notes_on_the_results": {"notes": ["It isn't an altermagnet, since a translation takes one spin's atoms to the other's, which makes the two spins' bands the same at every k-point. None of the orders that were searched is one.", "The remaining notes are on the crystal's structure and ground state.", "The magnetic order is undecided, since the lowest states are too close to rank with confidence."]}}